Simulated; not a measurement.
{"title": "First ligand exchange, on α-cristobalite SiO₂(101) with 4.9 single silanols per nm²: SiMe₃(NMe₂) binds at O–H and loses NMe₂ as HNMe₂, helped by one H₂O from the gas, which passes the proton on", "sort": "first ligand exchange", "process": "Steps of this sort occur in an inhibitor's adsorption for area-selective deposition. These molecules and this surface are one of many combinations that were calculated for comparison, and need not be a working process.", "equation": "O–H* + SiMe₃(NMe₂) + H₂O → O–SiMe₃* + HNMe₂ + H₂O", "notation": "A star marks what is bound to the surface. Me is methyl and NMe₂ is dimethylamido. Energies from the gas include the helping molecule's own adsorption.", "surface": "α-cristobalite SiO₂(101) with 4.9 single silanols per nm²", "molecules": ["SiMe₃(NMe₂), (dimethylamino)trimethylsilane (DMATMS)", "H₂O, water", "HNMe₂, dimethylamine"], "series": [{"series": "on α-cristobalite SiO₂(101) with 4.9 single silanols per nm²: SiMe₃L binds at O–H and loses L as HL, helped by one H₂O from the gas, which passes the proton on", "what_changes": "the ligand L", "here": "NMe₂"}, {"series": "on α-cristobalite SiO₂(101) with 4.9 single silanols per nm²: a precursor of Si binds at O–H and loses NMe₂ as HNMe₂, helped by one H₂O from the gas, which passes the proton on", "what_changes": "the rest of the precursor", "here": "SiMe₃(NMe₂)"}, {"series": "on α-cristobalite SiO₂(101) with 4.9 single silanols per nm²: SiMe₃(NMe₂) binds at O–H and loses NMe₂ as HNMe₂, with or without a helper, whose own adsorption counts in energies from the gas", "what_changes": "the helping molecule", "here": "one H₂O from the gas, which passes the proton on"}], "method": {"slab": "The slab was cut from the bulk crystal, with two sheets of tetrahedra. Its lowest layers are held at the bulk's places, and their cut bonds are capped with H. Its top was annealed with the learned potential PET-MAD-S 1.6, and r²SCAN+rVV10 then chose among several forms. The cell has r²SCAN+rVV10's own lattice constants. For this record DFT relaxed all but the 40 held atoms of the slab's 112 (Si₃₂H₁₆O₆₄), in a periodic cell of 12.86 by 12.86 Å at 99° (1.63 nm²) that is 27.5 Å high.", "dft": "Plane-wave PAW DFT in our DFT code, with a cutoff of 540 eV (around which the plane waves fade out), the Γ point alone, Gaussian smearing of 0.01 eV and a dipole correction. Each gas is one molecule in a box, at the same cutoff. Structures were converged on r²SCAN+rVV10's own forces, to 0.03 eV/Å unless a doubt says otherwise, by our optimiser, in which a learned potential only chooses the next point. Each energy is then a single point with a search for lower electronic states, magnetic ones included. The values in HSE06-D3(BJ), rev-vdW-DF2, RPBE and ωB97M-V are such single points on r²SCAN+rVV10's structures, and not those methods' own minima or saddles. RPBE has no dispersion term, so can put a state that dispersion binds, as it does a large adsorbed molecule, far too high.", "search": "Paths were searched with the potential PET-MAD (PET-MAD-S 1.6, learned from r²SCAN without spin), with D3(BJ) added. From 2 choices of reacting atoms it relaxed 224 poses with the bonds half made, tried to climb from 32 of them to saddles, and drove the bonds from 20 other starts, and found 14 paths, repeats included. A second learned potential made 184 further searches for saddles and relaxed 200 poses of the adsorbed gas. 5 of the lowest paths were then tried in DFT. The record gives one that runs downhill from the gas if there is one, and otherwise the lowest, preferring those without side reactions. Each saddle has a negative curvature in DFT, and was followed down on both sides. A lower path, or another reaction altogether, may exist. Any barrier between the gas and the path's start wasn't searched for in DFT.", "clusters": "A value “on a cluster” is the slab's in ωB97M-V, plus the named method's less ωB97M-V's on C5H21NO2Si2, which is cut from each structure around the reacting atoms, with H on its 3 cut bonds. A gas is its own cluster. Those runs are our DFT code's, all-electron and scalar-relativistic, with the functionals in x2c-TZVPPall with added diffuse functions, and with no counterpoise correction. CCSD(T) is on restricted Hartree–Fock orbitals, with a frozen core and frozen natural orbitals, in x2c-TZVPPall, and MP2 adds the step to x2c-QZVPPall with diffuse functions, without extrapolating. Whatever the cluster leaves out, such as most of a molecule's binding by dispersion, stays the hybrid's. As a test of the cut, the change from r²SCAN+rVV10 to ωB97M-V in the barrier differs by 0.02 eV between cluster and slab, or 4% of that value.", "zero_point_terms": "They are harmonic, from the vibrations of 13 atoms at and around the reacting bonds, with all the others held. Each is for r²SCAN+rVV10's own states, and needn't suit a method whose value is between others. None is given for a value whose free molecule isn't wholly among those atoms. ", "warnings": "The optimiser's points go through the program's interface for dynamics, which can warn of a trajectory's energy whenever the search jumps to an unrelated structure. A real change of electronic state at a given structure shows against its single point, and is then listed as a doubt."}, "known_errors": ["This sort of step missed our check against measurements. Against 4 measured apparent activation energies, of silanes with silica's OH and of water with Al–CH₃, with zero-point terms added, r²SCAN+rVV10 was off by 0.27 eV on average (31% of their mean size), and too low in 2. On the same structures the error was 0.26 eV (30%) in HSE06-D3(BJ), 0.28 eV (33%) in rev-vdW-DF2, 0.48 eV (56%) in RPBE. Of 5 differences over 0.3 eV between those cases, r²SCAN+rVV10 had the right sign in 3, and was off by 0.45 eV (55%) on average. One reference was measured in supercritical CO₂, and one is our slope through two measured rates. No barrier of a metal precursor, or on a nitride, was checked. As a rough test of energies, one molecule's ligand exchanges in r²SCAN+rVV10 released this share of a whole cycle's measured heat, which includes the film's condensation: 72% for Al₂O₃.", "In 97 random steps of this kind, searched with one potential, a second search with twice the tries found a path more than 0.1 eV lower, or one with no barrier, in 16, where barriers averaged 0.9 eV. Three slower ones hadn't ended, and neither search can find a mechanism that wasn't among its routes.", "On our structures, mostly of non-metals, VASP's single points repeated 133 of r²SCAN+rVV10's barriers to 0.008 eV on average (1% of their mean size), and 159 reaction energies to 0.012 eV (1%). A finer k-mesh moved such values by under 0.01 eV on average (under 1%), and by 0.17 eV at most.", "Energies are electronic ones, extrapolated to no smearing, with no zero-point, thermal or entropy terms and no spin–orbit coupling. They hold for this slab and coverage, and the slab's size wasn't varied for this case."], "doubts": ["Some of these results are doubtful; see the notes after them."], "reacting_bonds": {"site_and_mechanism": "at an OH bonded to one Si, with that group's own hydrogen, with H₂O passing the proton on", "bonds_to_form": ["H102–O135", "H136–N127", "Si113–O98"], "bonds_to_break": ["O135–H136", "O98–H102"], "bonds_free_to_break_or_stay": ["Si113–N127"]}, "outcome": "Two saddles were found on the path. The path's largest rise is from the path's end to the products apart.", "values": [{"quantity": "barrier", "definition": "The energy of saddle 2 less that of intermediate 1. It's the path's largest rise from a minimum to a later saddle. In RPBE, another of the path's saddles or minima gives a larger value, which is the one given.", "eV": {"r²SCAN+rVV10": 0.58, "CCSD(T) on a cluster": 0.49, "HSE06-D3(BJ)": 0.62, "rev-vdW-DF2": 0.66, "RPBE": 1.0, "ωB97M-V": 0.48}, "agreement": "The slab's 4 methods with dispersion span 0.18 eV, or 31% of r²SCAN+rVV10's value.", "zero_point_term_to_add_eV": {"r²SCAN+rVV10": 0.05}}, {"quantity": "saddle's energy from the gas", "definition": "The energy of saddle 2 less that of the reactants apart. It's negative where the saddle lies below the gas's level.", "eV": {"r²SCAN+rVV10": -1.18, "CCSD(T) on a cluster": -1.1, "HSE06-D3(BJ)": -1.09, "rev-vdW-DF2": -1.01, "RPBE": 0.63, "ωB97M-V": -1.12}, "agreement": "The slab's 4 methods with dispersion agree on the sign, and span 0.17 eV, or 14% of r²SCAN+rVV10's value. RPBE, without dispersion, has the opposite sign to r²SCAN+rVV10."}, {"quantity": "reverse barrier", "definition": "The energy of saddle 2 less that of the path's end. It's the largest such rise on the way back from the path's end.", "eV": {"r²SCAN+rVV10": 0.87, "CCSD(T) on a cluster": 0.92, "HSE06-D3(BJ)": 0.99, "rev-vdW-DF2": 0.85, "RPBE": 1.22, "ωB97M-V": 0.9}, "agreement": "The slab's 4 methods with dispersion span 0.14 eV, or 16% of r²SCAN+rVV10's value.", "zero_point_term_to_add_eV": {"r²SCAN+rVV10": 0.01}}, {"quantity": "largest rise", "definition": "Each method's own largest rise from one state to a later one, between the reactants and the products, among the states that it calculated. In r²SCAN+rVV10 it's from the path's end to the products apart.", "eV": {"r²SCAN+rVV10": 1.05, "CCSD(T) on a cluster": 1.01, "HSE06-D3(BJ)": 1.01, "rev-vdW-DF2": 0.95, "RPBE": 1.0, "ωB97M-V": 1.01}, "agreement": "The slab's 4 methods with dispersion span 0.10 eV, or 10% of r²SCAN+rVV10's value."}, {"quantity": "adsorption energy", "definition": "The energy of the adsorbed complex less that of the reactants apart. It's negative where the gas binds, before it reacts. Only places near the reacting sites were searched.", "eV": {"r²SCAN+rVV10": -1.73, "CCSD(T) on a cluster": -1.59, "HSE06-D3(BJ)": -1.72, "rev-vdW-DF2": -1.61, "RPBE": -0.36, "ωB97M-V": -1.6}, "agreement": "The slab's 4 methods with dispersion agree on the sign, and span 0.13 eV, or 8% of r²SCAN+rVV10's value. RPBE, without dispersion, has the same sign as r²SCAN+rVV10."}, {"quantity": "reaction energy", "definition": "The energy of the products apart less that of the reactants apart. It's negative where the step releases energy. The surface after was relaxed from this path's end, and may not be in its lowest form.", "eV": {"r²SCAN+rVV10": -1.0, "CCSD(T) on a cluster": -1.02, "HSE06-D3(BJ)": -1.07, "rev-vdW-DF2": -0.91, "RPBE": -0.62, "ωB97M-V": -1.01}, "agreement": "The slab's 4 methods with dispersion agree on the sign, and span 0.16 eV, or 16% of r²SCAN+rVV10's value. RPBE, without dispersion, has the same sign as r²SCAN+rVV10."}, {"quantity": "reaction energy before anything leaves", "definition": "The energy of the path's end less that of the reactants apart.", "eV": {"r²SCAN+rVV10": -2.05, "CCSD(T) on a cluster": -2.03, "HSE06-D3(BJ)": -2.08, "rev-vdW-DF2": -1.86, "RPBE": -0.59, "ωB97M-V": -2.02}, "agreement": "The slab's 4 methods with dispersion agree on the sign, and span 0.22 eV, or 11% of r²SCAN+rVV10's value. RPBE, without dispersion, has the same sign as r²SCAN+rVV10."}, {"quantity": "desorption energy of what leaves", "definition": "The energy of the products apart less that of the path's end. It includes the surface's relaxation afterwards, and no barrier to it was searched for.", "eV": {"r²SCAN+rVV10": 1.05, "CCSD(T) on a cluster": 1.01, "HSE06-D3(BJ)": 1.01, "rev-vdW-DF2": 0.95, "RPBE": -0.03, "ωB97M-V": 1.01}, "agreement": "The slab's 4 methods with dispersion agree on the sign, and span 0.10 eV, or 10% of r²SCAN+rVV10's value."}], "notes": ["Where two minima follow each other on the path, the saddle between them wasn't located. They can differ in conformation or in bonding.", "A separate search over sites and conformers found no product of this equation alone that lies more than 0.05 eV below this path's.", "No rate is given, since the barrier or the vibrations that were calculated don't support one."], "states": {"about": "All of these are r²SCAN+rVV10's, unless a key names another method. An atom's number is its place in the cell, and a bonded neighbour is any atom within about 1.3 times the sum of the covalent radii, which at a saddle can be a mere contact. Energies count from the surface before the step, with any arriving gas far away. An imaginary wavenumber is from DFT's curvature along a direction that the optimiser's model gave, so its size is a lower limit. Stiff vibrations are the harmonic ones above 1300 cm⁻¹, of the atoms around the reacting bonds alone. A slab's gap and edges are those of the whole thin slab at its k-points, surface states and underside included, so they aren't the material's own. Where a molecule has no bound empty level, its LUMO is a state of its box. The dipole is the whole cell's, and is positive where its positive end is on top.", "in_order": [{"state": "the surface before the step", "is": "a minimum", "lengths_Å": {"O98–H102": 0.97}, "stiff_vibrations_per_cm": [3731], "bonded_neighbours_Å": {"O98": "H102 0.97, Si74 1.63", "H102": "O98 0.97"}, "bader_charges_e": {"O98": -1.46, "H102": 0.62}, "gap_eV": {"r²SCAN+rVV10": 6.72, "HSE06-D3(BJ)": 7.77}, "band_edges_from_the_vacuum_eV": {"r²SCAN+rVV10": {"highest_filled": -8.31, "lowest_empty": -1.59}, "HSE06-D3(BJ)": {"highest_filled": -9.17, "lowest_empty": -1.4}}, "dipole_e_Å": -0.08}, {"state": "the first arriving gas", "is": "a molecule of SiC₅H₁₅N", "lengths_Å": {"Si113–N127": 1.73}, "bonded_neighbours_Å": {"Si113": "N127 1.73, C118 1.87, C114 1.87, C122 1.88", "N127": "C128 1.45, C126 1.45, Si113 1.73"}, "bader_charges_e": {"Si113": 3.02, "N127": -1.51}, "homo_lumo_gap_eV": {"r²SCAN+rVV10": 4.76, "HSE06-D3(BJ)": 5.13}}, {"state": "the second arriving gas", "is": "a molecule of H₂O", "lengths_Å": {"O135–H136": 0.96}, "stiff_vibrations_per_cm": [1642, 3811, 3913], "bonded_neighbours_Å": {"O135": "H136 0.96, H137 0.96", "H136": "O135 0.96"}, "bader_charges_e": {"O135": -1.13, "H136": 0.57}, "homo_lumo_gap_eV": {"r²SCAN+rVV10": 7.22, "HSE06-D3(BJ)": 7.97}}, {"state": "the adsorbed complex", "is": "a minimum off the path, the lowest that was found with the gas whole, which may lie at another site", "energy_eV": -1.73, "lengths_Å": {"H136–N127": 3.26, "O135–H136": 0.98, "Si113–N127": 1.79, "N127–H109": 1.53, "O135–H102": 1.65}, "stiff_vibrations_per_cm": [1671, 3078, 3375, 3781], "bonded_neighbours_Å": {"H102": "O98 1.00", "H109": "O105 1.06", "Si113": "N127 1.79, C114 1.86, C118 1.86, C122 1.87", "N127": "C128 1.47, C126 1.47, Si113 1.79", "O135": "H137 0.97, H136 0.98", "H136": "O135 0.98"}, "bader_charges_e": {"H102": 0.66, "H109": 0.62, "Si113": 3.0, "N127": -1.46, "O135": -1.22, "H136": 0.63, "sum over the atoms from the gas": 0.13}, "gap_eV": {"r²SCAN+rVV10": 5.04, "HSE06-D3(BJ)": 5.87}, "dipole_e_Å": 0.39}, {"state": "the path's start", "is": "a minimum", "energy_eV": -1.51, "lengths_Å": {"H102–O135": 1.65, "H136–N127": 1.67, "Si113–O98": 3.42, "O135–H136": 1.02, "O98–H102": 0.99, "Si113–N127": 1.79}}, {"state": "saddle 1", "is": "a saddle", "energy_eV": -1.35, "lengths_Å": {"H102–O135": 1.23, "H136–N127": 1.08, "Si113–O98": 3.18, "O135–H136": 1.6, "O98–H102": 1.16, "Si113–N127": 1.88}, "angles_deg": {"H136–O135–H102": 75, "O98–H102–O135": 166, "O135–H136–N127": 175, "Si113–N127–H136": 108, "H102–O98–Si113": 91, "N127–Si113–O98": 65}, "imaginary_wavenumber_per_cm": 113, "stiff_vibrations_per_cm": [1320, 1450, 1538, 1580, 2556, 3786], "bonded_neighbours_Å": {"O98": "H102 1.16, Si74 1.58", "H102": "O98 1.16, O135 1.23", "Si113": "C114 1.85, C118 1.85, C122 1.87, N127 1.88", "N127": "H136 1.08, C128 1.48, C126 1.49, Si113 1.88", "O135": "H137 0.96, H102 1.23", "H136": "N127 1.08"}, "bader_charges_e": {"O98": -1.57, "H102": 0.65, "Si113": 2.97, "N127": -1.37, "O135": -1.25, "H136": 0.52}, "gap_eV": {"r²SCAN+rVV10": 5.66, "HSE06-D3(BJ)": 6.43}, "dipole_e_Å": 1.04}, {"state": "intermediate 1", "is": "a minimum", "energy_eV": -1.75, "lengths_Å": {"H102–O135": 1.0, "H136–N127": 1.11, "Si113–O98": 3.49, "O135–H136": 3.06, "O98–H102": 1.6, "Si113–N127": 1.85}, "stiff_vibrations_per_cm": [1477, 1587, 1679, 1970, 3036, 3802], "bonded_neighbours_Å": {"O98": "Si74 1.59", "H102": "O135 1.00", "Si113": "N127 1.85, C118 1.85, C114 1.85, C122 1.86", "N127": "H136 1.11, C128 1.48, C126 1.48, Si113 1.85", "O135": "H137 0.96, H102 1.00", "H136": "N127 1.11"}, "bader_charges_e": {"O98": -1.56, "H102": 0.64, "Si113": 2.98, "N127": -1.41, "O135": -1.23, "H136": 0.54}, "gap_eV": {"r²SCAN+rVV10": 5.91, "HSE06-D3(BJ)": 6.75}, "dipole_e_Å": 0.81}, {"state": "intermediate 2", "is": "a minimum", "energy_eV": -1.7, "lengths_Å": {"H102–O135": 1.0, "H136–N127": 1.14, "Si113–O98": 3.37, "O135–H136": 2.97, "O98–H102": 1.58, "Si113–N127": 1.83}}, {"state": "saddle 2", "is": "a saddle", "energy_eV": -1.18, "lengths_Å": {"H102–O135": 0.99, "H136–N127": 1.02, "Si113–O98": 2.05, "O135–H136": 2.95, "O98–H102": 1.67, "Si113–N127": 1.99}, "angles_deg": {"H136–O135–H102": 44, "O98–H102–O135": 172, "O135–H136–N127": 106, "Si113–N127–H136": 103, "H102–O98–Si113": 97, "N127–Si113–O98": 77}, "imaginary_wavenumber_per_cm": 51, "stiff_vibrations_per_cm": [1470, 1678, 3196, 3431, 3766], "bonded_neighbours_Å": {"O98": "Si74 1.59, Si113 2.05", "H102": "O135 0.99", "Si113": "C118 1.87, C114 1.88, C122 1.93, N127 1.99, O98 2.05", "N127": "H136 1.02, C128 1.48, C126 1.48, Si113 1.99", "O135": "H137 0.97, H102 0.99", "H136": "N127 1.02"}, "bader_charges_e": {"O98": -1.63, "H102": 0.63, "Si113": 2.98, "N127": -1.25, "O135": -1.23, "H136": 0.43}, "gap_eV": {"r²SCAN+rVV10": 4.97, "HSE06-D3(BJ)": 5.69}, "dipole_e_Å": 0.35}, {"state": "intermediate 3", "is": "a minimum", "energy_eV": -2.03, "lengths_Å": {"H102–O135": 0.97, "H136–N127": 1.01, "Si113–O98": 1.7, "O135–H136": 5.9, "O98–H102": 1.85, "Si113–N127": 4.44}, "stiff_vibrations_per_cm": [1482, 1658, 3519, 3587, 3797], "bonded_neighbours_Å": {"O98": "Si74 1.62, Si113 1.70", "H102": "O135 0.97", "Si113": "O98 1.70, C122 1.85, C118 1.86, C114 1.86", "N127": "H136 1.01, C128 1.45, C126 1.46", "O135": "H137 0.96, H102 0.97", "H136": "N127 1.01"}, "bader_charges_e": {"O98": -1.68, "H102": 0.61, "Si113": 3.04, "N127": -1.04, "O135": -1.21, "H136": 0.36}, "gap_eV": {"r²SCAN+rVV10": 3.82, "HSE06-D3(BJ)": 4.78}, "dipole_e_Å": -0.02}, {"state": "the path's end", "is": "a minimum", "energy_eV": -2.05, "lengths_Å": {"H102–O135": 0.97, "H136–N127": 1.01, "Si113–O98": 1.69, "O135–H136": 5.98, "O98–H102": 1.86, "Si113–N127": 4.4}, "stiff_vibrations_per_cm": [1501, 1657, 3501, 3590, 3802], "bonded_neighbours_Å": {"O98": "Si74 1.62, Si113 1.69", "H102": "O135 0.97", "Si113": "O98 1.69, C122 1.86, C118 1.86, C114 1.86", "N127": "H136 1.01, C128 1.45, C126 1.45", "O135": "H137 0.96, H102 0.97", "H136": "N127 1.01"}, "bader_charges_e": {"O98": -1.68, "H102": 0.61, "Si113": 3.04, "N127": -1.05, "O135": -1.21, "H136": 0.37}, "gap_eV": {"r²SCAN+rVV10": 3.81, "HSE06-D3(BJ)": 4.75}, "dipole_e_Å": 0.03}, {"state": "the surface after the step", "is": "a minimum", "lengths_Å": {"Si113–O98": 1.67}, "bonded_neighbours_Å": {"O98": "Si74 1.61, Si113 1.67", "Si113": "O98 1.67, C122 1.86, C118 1.86, C114 1.86"}, "bader_charges_e": {"O98": -1.69, "Si113": 3.05}, "gap_eV": {"r²SCAN+rVV10": 6.03, "HSE06-D3(BJ)": 6.88}, "band_edges_from_the_vacuum_eV": {"r²SCAN+rVV10": {"highest_filled": -7.38, "lowest_empty": -1.35}, "HSE06-D3(BJ)": {"highest_filled": -8.05, "lowest_empty": -1.17}}, "dipole_e_Å": 0.12}, {"state": "the first leaving gas", "is": "a molecule of C₂H₇N", "lengths_Å": {"H136–N127": 1.01}, "stiff_vibrations_per_cm": [1477, 3516], "bonded_neighbours_Å": {"N127": "H136 1.01, C126 1.45, C128 1.45", "H136": "N127 1.01"}, "bader_charges_e": {"N127": -1.03, "H136": 0.34}, "homo_lumo_gap_eV": {"r²SCAN+rVV10": 5.15, "HSE06-D3(BJ)": 5.61}}, {"state": "the second leaving gas", "is": "a molecule of H₂O", "lengths_Å": {"H102–O135": 0.96}, "stiff_vibrations_per_cm": [1642, 3810, 3913], "bonded_neighbours_Å": {"H102": "O135 0.96", "O135": "H102 0.96, H137 0.96"}, "bader_charges_e": {"H102": 0.57, "O135": -1.14}, "homo_lumo_gap_eV": {"r²SCAN+rVV10": 7.22, "HSE06-D3(BJ)": 7.97}}]}, "structures": {"about": "Positions in Å of the reacting groups and the atoms that hold them, with the vacuum along +z. The slab is periodic in its plane, so two bonded atoms may be printed a cell apart. The minima and saddles are r²SCAN+rVV10's.", "the path's start": "Si74 1.16 10.59 12.33; O98 1.06 11.17 13.82; H102 1.67 11.83 14.24; Si113 -0.22 10.69 16.96; C114 -0.95 12.25 16.25; H115 -0.64 12.35 15.20; H116 -2.04 12.22 16.27; H117 -0.63 13.14 16.79; C118 -0.58 9.20 15.89; H119 -1.66 9.11 15.77; H120 -0.22 8.28 16.34; H121 -0.14 9.30 14.90; C122 -0.92 10.37 18.67; H123 -0.43 9.53 19.16; H124 -1.98 10.13 18.59; H125 -0.83 11.24 19.33; C126 2.43 9.83 16.77; N127 1.54 10.95 17.10; C128 1.97 11.60 18.34; H129 2.16 9.41 15.80; H130 2.39 9.03 17.52; H131 3.46 10.18 16.71; H132 1.33 12.46 18.55; H133 2.99 11.97 18.23; H134 1.94 10.92 19.20; O135 2.45 12.77 15.35; H136 2.08 12.12 16.04; H137 3.37 12.51 15.16", "saddle 1": "Si74 1.17 10.60 12.37; O98 1.12 11.16 13.84; H102 1.69 12.01 14.41; Si113 -0.38 10.27 16.50; C114 -1.13 11.87 15.99; H115 -0.83 12.11 14.97; H116 -2.22 11.81 16.02; H117 -0.83 12.70 16.64; C118 -0.64 8.85 15.34; H119 -1.72 8.68 15.28; H120 -0.18 7.92 15.69; H121 -0.29 9.06 14.33; C122 -0.94 9.74 18.20; H123 -0.40 8.86 18.57; H124 -1.99 9.45 18.13; H125 -0.87 10.52 18.96; C126 2.34 9.53 16.23; N127 1.46 10.63 16.69; C128 1.84 11.08 18.05; H129 2.14 9.32 15.18; H130 2.18 8.63 16.83; H131 3.38 9.84 16.34; H132 1.19 11.89 18.36; H133 2.86 11.44 18.02; H134 1.76 10.25 18.76; O135 2.15 12.77 15.25; H136 1.69 11.48 16.08; H137 3.11 12.75 15.11", "saddle 2": "Si74 1.16 10.56 12.51; O98 1.13 10.97 14.05; H102 1.94 12.28 14.70; Si113 0.39 10.22 15.80; C114 -0.45 11.90 15.95; H115 -0.83 12.24 14.99; H116 -1.27 11.82 16.67; H117 0.24 12.66 16.33; C118 -0.61 8.85 15.02; H119 -1.66 9.08 15.25; H120 -0.39 7.88 15.48; H121 -0.54 8.75 13.94; C122 0.20 9.73 17.65; H123 0.64 8.78 17.97; H124 -0.88 9.65 17.84; H125 0.56 10.51 18.34; C126 2.47 8.22 15.78; N127 2.31 9.69 15.84; C128 3.11 10.26 16.95; H129 1.95 7.83 14.90; H130 2.05 7.78 16.67; H131 3.53 7.97 15.70; H132 2.98 11.34 16.97; H133 4.17 10.02 16.79; H134 2.78 9.82 17.89; O135 2.40 13.00 15.21; H136 2.68 10.07 14.97; H137 3.32 12.92 14.95", "the path's end": "Si74 1.16 10.55 12.47; O98 1.15 10.99 14.03; H102 2.18 12.35 14.78; Si113 0.40 10.43 15.44; C114 -0.86 11.72 15.88; H115 -1.64 11.80 15.13; H116 -1.34 11.48 16.84; H117 -0.38 12.70 15.99; C118 -0.36 8.76 15.14; H119 -0.99 8.51 16.00; H120 0.42 8.00 15.07; H121 -0.98 8.73 14.25; C122 1.74 10.27 16.72; H123 2.54 9.65 16.32; H124 1.35 9.76 17.61; H125 2.15 11.24 17.02; C126 2.75 5.50 15.39; N127 2.96 6.87 15.84; C128 3.25 6.92 17.27; H129 2.62 5.49 14.31; H130 1.84 5.11 15.85; H131 3.57 4.82 15.66; H132 3.51 7.93 17.57; H133 4.07 6.24 17.57; H134 2.36 6.62 17.83; O135 2.50 13.12 15.29; H136 3.74 7.27 15.33; H137 3.46 13.04 15.22"}, "notes_on_the_results": {"doubts": ["Another proposed path, which might be lower, came to nothing in DFT. The path has a hump, at which no saddle was found."]}, "run_times": ["search for the step's paths with the learned potential PET-MAD and D3(BJ) (137 atoms): 4,906 s on 16 vCPUs (Intel Xeon).", "first guesses at the step's saddles with the learned potential PET-MAD and D3(BJ) (137 atoms): 643 s on 16 vCPUs (AMD EPYC).", "searches for saddles and their ends with a learned potential, and not DFT, 3 runs (137 atoms): 35 to 186 s each on one shared H100.", "turning groups about their bonds, with no energies: 3 s on 4 vCPUs (AMD EPYC).", "relaxations with a learned potential, and not DFT, 2 runs (124 to 137 atoms): 27 to 40 s each on one shared H100.", "checks of the proposed structures with the learned potential PET-MAD and D3(BJ), 2 runs (137 atoms): 72 to 328 s each on 8 vCPUs (AMD EPYC).", "r²SCAN+rVV10 relaxation in our DFT code, with the learned potential PET-MAD choosing the steps, 10 runs (112 to 137 atoms): 40 to 102 s each on 16 vCPUs (AMD EPYC, Intel Xeon).", "r²SCAN+rVV10 single point in our DFT code, with a search for lower electronic states, 17 runs (112 to 137 atoms): 43 to 150 s each on 16 vCPUs (AMD EPYC, Intel Xeon).", "r²SCAN+rVV10 relaxation of a molecule in our DFT code, with the learned potential PET-MAD choosing the steps, 5 runs (3 to 22 atoms): 12 to 37 s each on 8 vCPUs (AMD EPYC).", "r²SCAN+rVV10 single point of a molecule in our DFT code, with a search for lower electronic states, 5 runs (3 to 22 atoms): 15 to 52 s each on 8 vCPUs (AMD EPYC).", "r²SCAN+rVV10 search for saddles and their ends in our DFT code, with the learned potential PET-MAD choosing the steps (137 atoms): 4,822 s on 16 vCPUs (AMD EPYC).", "search for the lowest product with the learned potential PET-MAD and D3(BJ) (137 atoms): 507 s on 16 vCPUs (AMD EPYC).", "rev-vdW-DF2 single point of a molecule in our DFT code, with a search for lower electronic states, 4 runs (3 to 22 atoms): 11 to 39 s each on 8 vCPUs (AMD EPYC, Intel Xeon).", "RPBE single point of a molecule in our DFT code, with a search for lower electronic states, 4 runs (3 to 22 atoms): 6 to 25 s each on 8 vCPUs (AMD EPYC, Intel Xeon).", "HSE06-D3(BJ) single point of a molecule in our DFT code, with a search for lower electronic states (22 atoms): 15 s on one H200.", "ωB97M-V single point of a molecule in our DFT code, with a search for lower electronic states (22 atoms): 19 s on one H200.", "HSE06-D3(BJ) single point of a molecule in our DFT code, with a search for lower electronic states, 3 runs (3 to 10 atoms): 12 to 29 s each on 8 vCPUs (AMD EPYC, Intel Xeon).", "ωB97M-V single point of a molecule in our DFT code, with a search for lower electronic states, 3 runs (3 to 10 atoms): 34 to 156 s each on 8 vCPUs (AMD EPYC, Intel Xeon).", "rev-vdW-DF2 single point in our DFT code, with a search for lower electronic states (112 atoms): 34 s on 16 vCPUs (AMD EPYC).", "RPBE single point in our DFT code, with a search for lower electronic states (112 atoms): 29 s on 16 vCPUs (AMD EPYC).", "HSE06-D3(BJ) single point in our DFT code, with a search for lower electronic states (112 atoms): 18 s on one H200.", "ωB97M-V single point in our DFT code, with a search for lower electronic states (112 atoms): 29 s on one H200.", "rev-vdW-DF2 single points on 7 structures in our DFT code, with a search for lower electronic states (137 atoms): 1,205 s on 16 vCPUs (Intel Xeon).", "RPBE single points on 7 structures in our DFT code, with a search for lower electronic states (137 atoms): 306 s on 16 vCPUs (Intel Xeon).", "HSE06-D3(BJ) single points on 7 structures in our DFT code, with a search for lower electronic states (137 atoms): 114 s on one H200.", "ωB97M-V single points on 7 structures in our DFT code, with a search for lower electronic states (137 atoms): 204 s on one H200.", "r²SCAN+rVV10 force constants by finite differences in our DFT code, 8 runs (112 to 137 atoms): 118 to 1,029 s each on 16 vCPUs (AMD EPYC, Intel Xeon).", "r²SCAN+rVV10 force constants by finite differences in our DFT code, 4 runs (3 to 22 atoms): 35 to 278 s each on 8 vCPUs (AMD EPYC, Intel Xeon).", "single points of a molecule or a capped cluster in HSE06-D3(BJ), ωB97M-V, r²SCAN+rVV10, in a triple-zeta basis, in our DFT code, 12 runs (3 to 31 atoms): 4 to 78 s each on 8 vCPUs (AMD EPYC, Intel Xeon).", "CCSD(T) of a molecule or a capped cluster in a triple-zeta basis, with MP2 in a quadruple-zeta one, in our DFT code, 4 runs (3 to 10 atoms): 4 to 37 s each on 8 vCPUs (AMD EPYC, Intel Xeon).", "CCSD(T) of a molecule or a capped cluster in a triple-zeta basis, with MP2 in a quadruple-zeta one, in our DFT code, 2 runs (18 to 22 atoms): 53 to 71 s each on 16 vCPUs (AMD EPYC).", "CCSD(T) of a molecule or a capped cluster in a triple-zeta basis, with MP2 in a quadruple-zeta one, in our DFT code, 6 runs (31 atoms): 141 to 255 s each on 32 vCPUs (AMD EPYC, Intel Xeon)."]}